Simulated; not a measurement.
{"film": "TiAl", "face": "γ-TiAl(110)", "precursor": "TiI4", "co_reactants": ["AlH3(N(CH3)3)"], "about": "A calculated cycle of thermal atomic layer deposition (ALD), in growth on one face of the film itself, so it says nothing of nucleation on another material. Its values are calculated, and use a measurement only where they say so. The precursor and the process may never have been tried, and volatility wasn't calculated. * marks an adsorbed species, (g) a gas and (s) a solid. Formulas show which atoms are joined, and no multiple bonds.", "caveat": "In rev-vdW-DF2's tests of this slab with Cl, CO and an adatom, a finer k-mesh than the energies' moved an energy of adsorption by up to 0.02 eV (1.3%), a wider cell (where the site was the same) by 0.02 eV (1.4%), and more held layers by 0.09 eV (6.0%), where the percentages are of those energies' mean size. The film is taken to be this form of the crystal, though it may grow in another, or be amorphous. The clean slab has no moment in rev-vdW-DF2, but r²SCAN+rVV10 has a magnetic state that is 5 meV an atom lower, which isn't used.", "series": ["Thermal ALD on γ-TiAl(110) with AlH3(N(CH3)3), in which the metal's precursor changes", "Thermal ALD on γ-TiAl(110) from TiI4, in which the co-reactant changes", "Thermal ALD from TiI4 and AlH3(N(CH3)3), in which the film or its face changes"], "conditions": "TiI4 at 10 Pa for 2 s, then AlH3(N(CH3)3) at 100 Pa for 10 s, each followed by 5 s in vacuum.", "method": {"slab": "The slab was cut from the crystal at rev-vdW-DF2's lattice (a = 2.808, c = 4.064 Å), and is 8.4 Å thick, with its lowest 57% of atoms held and Al outermost. Its indices are those of the usual four-atom cell, whose a is √2 times that one. In rev-vdW-DF2 it had the lowest surface energy, by only 1 to 3%, of 8 endings of 5 low-index faces that aren't polar, each in its smallest cell, at chemical potentials midway between those of the film's equilibria with its two neighbouring solids.", "dft": "Plane-wave PAW DFT in our DFT code. Each adsorbed fragment and each step was calculated alone on a slab about 11 to 14 Å wide. Learned potentials proposed poses and paths, and rev-vdW-DF2 gave the structures and the adsorbates' harmonic vibrations. r²SCAN+rVV10, optB88-vdW and RPBE are single points on those. optB88-vdW is close kin to rev-vdW-DF2, so their agreement shows little. RPBE has no dispersion, and can leave a molecule unbound on those structures, which acts as a false barrier to its landing, so its kinetics means little for bulky precursors. r²SCAN+rVV10 would make this slab a magnet, so for states with a moment it ran without spin, and rev-vdW-DF2's change with spin was added. ", "network": "The steps were listed by rule: the loss of each ligand, the scissions of small fragments, chosen transfers of H and of ligands, and the ways to volatile products. A step outside that list may be faster. A metal complex or silane that any of our cycles doses is taken only in the pose in which it lands, even where a step makes it on the face. Some have a form that is lower by 0.2 to about 2 eV, so such a step can be far too slow. A larger ligand breaks down only by the one or two routes that a rough search with the learned potential PET-MAD found easiest, and takes H in one order. That choice matters: for one Ru precursor, adding other cycles' carbon fragments cut the growth 7 to 600 times, and the precursor's own deposition thousands of times. The co-reactant by itself runs on all this cycle's steps, which depend on the precursor's ligands, so its own deposit, and whether growth counts as self-limited, can differ greatly between cycles on one face.", "rates": "Harmonic transition-state theory, on the adsorbates' own modes less a saddle's lowest, with those under 50 cm⁻¹ raised to that, and ideal gases with their full entropy. There's no tunnelling, and equivalent paths count once. Diffusion and a molecule's landing in its adsorbed state are assumed to have no barrier. An atom joins or leaves a solid, with no barrier, as a bare adatom. On a flat face a lone one usually lies well above the solid, so the last ligand may leave more easily at a real step or island. A metal atom can also do so with one of the face's O, as at a kink, and in a further run with one halogen. Either can give etching, which may or may not be real. Where DFT's layers of a compound film's own elements, or of Al or Zn, gather into islands, atoms also pass straight between those and the solids, which can speed etching as well as growth, though a step's values are a lone adatom's. Other atoms first have to leave theirs.", "simulation": "Our own mean-field rate equations, with 15 sites a nm² and nothing fitted to measurements, ran from the clean face for up to 100 cycles. Residues can go on building up for thousands, so even a growth that isn't marked as still changing may later fall, or stop. By-products never return, one with a metal, Si or B but no C or H leaves no faster than its vapour pressure in that functional allows (where it isn't also a reactant, and the calculated solids and 100 Pa of O2 can make it up; RPBE's is often many powers of ten above the others', and can give false etching), and the face keeps its structure. In a cycle, residues stay on top and block the face, and a solid that their chemical potentials favour is only noted. The precursor was also run by itself, on the steps that all its cycles on this face share, and once more with its metal's carbides, nitrides, oxides and phosphides free to grow and one atomic layer of the film within reach. Any carbon of its own can also become graphite, with no barrier, in a third such run, and in no other. In those three its own O, and its N except on a nitride, are crowded as its other fragments are. No other solid has a surface of its own, so the model can miss the growth of an oxide that ends a real window. The cycles ended sooner only where they repeated exactly, or were very slow to integrate. Any others are marked as still changing if their deposit varied by over 5% plus 0.005 atoms a nm² in the last 30, unless they swing. A swing's mean can depend on the time steps. The metal and each calculated compound of the film's two elements can grow, with no barrier to nucleation or to mixing, though a bare metal atom reaches a compound only through its pure solid, and one atomic layer of the earlier film can react in each cycle, or in the whole of a reactant's run by itself. Many windows rest on that depth. Bare foreign adatoms that are under 1e-20 a site name no solid, unless the face also holds islands of them, or bare carbon chains. A gas whose solids weren't calculated is assumed to have another halide's vapour pressure: TiI3 takes TiBr3's. In rev-vdW-DF2 at 300 °C, 37 pairs of one metal's like chlorides, bromides and iodides, of which at least one was under 100 Pa, differed by a mean 0.8 powers of ten (6% of the free energy of vaporisation), and Mo's and Rh's fluorides by up to 4.", "crowding": "A fragment's binding weakens as in DFT's layers of it, or of one with the same two or more atoms other than H, and steeply beyond the densest, which a small cell can make too sharp for a large ligand. Any other, and NH3, is raised by the layer's spreading pressure times its van der Waals footprint, and if it's volatile by at most its binding. Any attraction in DFT's layers is left out, unless single atoms gather into islands. A gas with a calculated vapour pressure counts as volatile above 1e-4 Pa, a sharp switch that can itself start or stop the growth. Only this cycle's own layers lend their curves, so another cycle on this face may crowd the same fragment differently. A molecule that may lie on top of the layer takes almost no room, so one that evaporates slowly can pile up past a layer. A metal complex's saddle is raised as its reactants are, and any other by the mean of its two sides. There are no hydrogen bonds between unlike species, so NH3 and H2O are hindered too much. In 5678 of our rev-vdW-DF2 calculations of a fragment or a saddle in a layer of another, made after this rule was chosen, the mean rise was 0.52 eV, and 0.80 eV by this rule, whose mean error was 0.50 eV (77% of the rises' mean size). 40% of those layers were of O, CO, Cl or F, and 75% on pure metals. A full layer can jam, since a step's products need their whole size in it, which can give a false lack of growth. Growth can be very sensitive to those sizes: making one residue 7% smaller cut one cycle's a hundredfold, and giving fragments that differ only in H their own sizes, in place of one, moved some onsets by over 200 K, in several functionals alike. The model also assumes that H crowds only H, that bare metal atoms crowd only each other, that a co-reactant's own O, N, halogen, Si, B, Al or Zn species crowd only each other (but for O beside a halide or oxide precursor), and that all the rest crowd each other. In DFT's layers those groups do crowd each other. The assumption stands in for a real layer's defects and for reactions on top of it, so the groups' amounts can add up to more than a real face holds. One further run has a single group. Where a layer was calculated in two cells, and its lone fragment binds more strongly in the wider one than in the narrower, that gain is left out, as is any smaller repulsion. Once off its Al, the alane's amine is crowded with the precursor's residues, on its own layer's curve, but is raised by at most its binding."}, "checks_against_measurements": ["This model missed our pass mark against published processes (70% of each outcome right, and temperatures within 50 K, better than guessing their median and 75% in order). So did an earlier version, whose cases guided its changes. It ran at its own doses, on flat faces, and is fitted to no case, but wasn't built blind to any. Growth counted, self-limited or not, at any temperature that the paper tried, unless one foreign solid stayed favoured. The figures are rev-vdW-DF2's. Its new cases are too few for a pass. Of 6 processes that grew the metal, it grew it in 3, but all of those are just old cases with one more dose. In 6 that grew an oxide or a nitride, it grew no metal, but nothing else either. For 7 precursors, its temperatures of decomposition were a mean 219 K from the published ones (42% of the absolute temperature; +162 K with its sign), or 120 K (23%; +40 K) if their carbon can become graphite, against 85 K for guessing their median. Many of the published ones are only upper bounds, and one is disputed. On the old cases, which are no test of the changes, it grew the metal in 19 of the 24 that did (RPBE in 4, and rev-vdW-DF2 in 2 if every adsorbate crowds every other), and wrongly in 3 of the 11 that didn't. It was off by 78 K (16%; +58 K) in 18 lowest reported temperatures of growth, against 47 K for guessing, and by 267 K (50%; +255 K) in 8 of decomposition, or 126 K (24%; +37 K) with graphite, against 86 K. Temperatures outside 50 to 650 °C count as those ends, and without graphite 9 of the 15 precursors didn't decompose below 650 °C. Most of the processes that grew the metal burn the ligands of Ru, Rh or Ir, and none confirms the model's growth from a chloride, or of a silicide or an aluminide.", "Against the tabulated enthalpies of 26 whole reactions of 12 precursors (halides, carbonyls and RuO₄), for each molecule of precursor, the mean absolute error was 1.57 eV (47% of the mean size) in rev-vdW-DF2, 1.59 (47%) in r²SCAN+rVV10, 1.94 (57%) in optB88-vdW and 1.76 (52%) in RPBE. Every one was too far uphill in every method, so the methods' spread doesn't show this error. VASP repeated three of them in all but RPBE, and was a further 0.05 to 0.36 eV uphill (2% to 13% of the error). In rev-vdW-DF2, 93 differences between them of over 0.3 eV (5.1 on average) were 15% off, and 95% had the right sign. So rev-vdW-DF2 missed our pass mark (0.5 eV and 15%). For 3 that burn two precursors' ligands, the mean absolute error was 5.53 eV (8.9% of the mean size) in rev-vdW-DF2, 4.46 (7.1%) in r²SCAN+rVV10, 5.67 (9.1%) in optB88-vdW and 4.88 (7.8%) in RPBE. So rev-vdW-DF2 missed our pass mark (the same).", "Against 15 barriers of small molecules on Ru, Rh, Ir and NiAl, derived from measurements (three are those of functionals that match molecular beams, one of them RPBE), the mean absolute error was 0.41 eV (46% of the mean size) in rev-vdW-DF2, 0.50 (55%) in r²SCAN+rVV10, 0.35 (39%) in optB88-vdW and 0.16 (18%) in RPBE. On average rev-vdW-DF2 put the 7 from the gas 0.56 eV (77%) too low, the 5 splittings on the surface 0.29 eV (31%) too low and the 3 recombinations 0.28 eV (22%) too high. In rev-vdW-DF2, 29 differences between them of over 0.2 eV (0.87 on average) were 58% off, and 86% had the right sign. So rev-vdW-DF2 missed our pass mark (0.2 eV and 25%, with differences under 50% off and 85% right in sign). RPBE met it. Trends between faces are barely tested. No measured case had a halogen, a precursor or a large ligand, or was on Mo or a silicide.", "Against 9 binding energies of H, O and small molecules on Ru, Rh and Ir, derived from measurements, the mean absolute error was 0.33 eV (29% of the mean size) in rev-vdW-DF2, 0.49 (43%) in r²SCAN+rVV10, 0.33 (29%) in optB88-vdW and 0.29 (25%) in RPBE. In rev-vdW-DF2, all of them were too strong. RPBE's error is mostly that of NH₃ and two alkanes, which it binds too weakly or not at all. In rev-vdW-DF2, 7 differences between them of over 0.2 eV (0.61 on average) were 25% off, and 100% had the right sign. So rev-vdW-DF2 missed our pass mark (0.2 eV and 25%, with differences under 50% off and 85% right in sign). Trends between faces are barely tested. No measured case had a halogen, a precursor or a large ligand, or was on Mo or a compound."], "this_network": {"fragments": 64, "steps": {"with a saddle": 93, "with no saddle on their lowest proposed path": 3, "with an estimated top": 5, "dropped, since a fragment of theirs falls apart by itself": 1, "left out for want of a value": 2}, "layers": 15, "left_out": ["AlI* + H* → Al* + HI*", "TiI4* + H* → TiI3* + HI*"]}, "how_steps_are_given": "Each functional's list is the reaction energy and the barrier (electronic, in eV), and log10 of the rate constant per second at 200, 300 and 400 °C. All are for the bare face, and count from reactants that lie apart, so crowding changes them. A rate is the constant times each reactant's coverage, and a landing's is for one site at its dose's pressure. The bonds and the prefactor are rev-vdW-DF2's, and the prefactor goes with the electronic barrier at 300 °C. The lists of fastest steps rank only scissions, chosen transfers and desorption, and not additions or most other reverse steps, which may be faster.", "cycle": {"simulation": "rev-vdW-DF2's at 150 °C", "outcome": "the cycles deposit an excess of the co-reactant's metal, off the film's composition; the co-reactant by itself, from the clean face, goes on depositing its own metal", "its last cycle's balance for each Ti atom, to two figures, without traces but with side reactions, which an endless supply of gas can make huge": "480 AlH3(N(CH3)3)(g) + TiI4(g) → 0.99 Al3Ti(s) + 370 Al(s) + 110 AlH3(g) + 4 AlH2I(g) + 480 N(CH3)3(g) + 560 H2(g)", "route": "One closed route along that cycle's net flows, for one unit of Al3Ti. Others run beside it, so its net reaction needn't be the balance.", "net": {"reaction": "7 AlH3(N(CH3)3)(g) + TiI4(g) → Al3Ti(s) + 4 AlH2I(g) + 7 N(CH3)3(g) + 13/2 H2(g)", "electronic energy, and free energy at 200, 300 and 400 °C with each gas at 1 bar, in eV": {"rev-vdW-DF2": [2.79, -3.76, -4.99, -6.23], "r²SCAN+rVV10": [3.28, -3.27, -4.5, -5.74], "optB88-vdW": [3.72, -2.82, -4.06, -5.3], "RPBE": [0.9, -5.65, -6.88, -8.12]}, "agreement": "The functionals agree on the sign at 300 °C, where they differ by up to 2.82 eV, or 55% of its mean size.", "by_other_methods": {"about": "Enthalpy at 298 K, partly from measurement. The gases and the solid's free atoms are in each method, in Gaussians, with rev-vdW-DF2's vibrations. The atoms condense by their elements' measured enthalpies of sublimation (CRC Handbook, 2000), and a compound forms from its elements in rev-vdW-DF2. It has no spin–orbit coupling, whose lowering of a heavy atom would put deposition further downhill. No rate or simulation uses it. Against the tabulated enthalpies of 12 reductions of gaseous halides and oxides by H₂, the mean absolute error was 0.46 eV (20% of the mean size) in ωB97M-V, 0.55 (23%) in ωB97M(2) and 0.35 (15%) in CCSD(T). So ωB97M-V missed our pass mark (0.5 eV and 15%). On the 26 reactions by which the slabs' methods were checked, the mean absolute error was 0.72 eV (21% of the mean size) in ωB97M-V, 0.85 (25%) in ωB97M(2) and 0.32 (9.4%) in CCSD(T). On the 3 that burn ligands, the mean absolute error was 1.68 eV (2.7% of the mean size) in ωB97M-V, 1.68 (2.7%) in ωB97M(2) and 0.32 (2.1%) in CCSD(T) (on the 1 that gave a value). No scored case had Rh or Ir.", "enthalpy_at_25_°C_eV": {"CCSD(T)": 2.72, "ωB97M-V": 1.97, "ωB97M(2)": 3.01}}}, "doses": [{"dose": "TiI4", "sum": "TiI4(g) + AlH* → TiHI3* + AlI*", "steps": [{"step": "TiI4(g) → TiI4*", "rev-vdW-DF2": [-0.99, 0.0, 3.5, 3.5, 3.5], "r²SCAN+rVV10": [-0.96, 0.0, 3.5, 3.5, 3.5], "optB88-vdW": [-1.12, 0.0, 3.5, 3.5, 3.5], "RPBE": [-0.17, 0.0, 0.8, 0.7, 0.7]}, {"step": "TiI4* → TiI3* + I*", "note": "Its top is the highest of several saddles.", "rev-vdW-DF2": [-1.47, 0.13, 10.5, 10.8, 10.9], "r²SCAN+rVV10": [-1.61, 0.11, 10.7, 10.9, 11.1], "optB88-vdW": [-1.33, 0.17, 10.1, 10.5, 10.7], "RPBE": [-1.08, 0.22, 9.6, 10.0, 10.3], "bonds_at_the_saddle": "Ti–I 2.75 Å", "log10_prefactor": 11.9}, {"step": "AlH* + I* → AlHI*", "rev-vdW-DF2": [-0.08, 0.05, 11.5, 11.6, 11.7], "r²SCAN+rVV10": [-0.13, 0.06, 11.4, 11.6, 11.6], "optB88-vdW": [-0.08, 0.05, 11.6, 11.7, 11.7], "RPBE": [-0.16, 0.05, 11.6, 11.7, 11.8], "bonds_at_the_saddle": "Al–I 3.22 Å", "log10_prefactor": 12.1}, {"step": "AlHI* → AlI* + H*", "note": "Its lowest proposed path had no saddle. Any further barrier is the height of a pose on that path over the lowest one.", "rev-vdW-DF2": [-0.51, 0.11, 11.4, 11.5, 11.7], "r²SCAN+rVV10": [-0.55, 0.16, 10.9, 11.1, 11.3], "optB88-vdW": [-0.47, 0.15, 10.9, 11.2, 11.4], "RPBE": [-0.43, 0.24, 10.0, 10.4, 10.7], "log10_prefactor": 12.5}, {"step": "TiI3* + H* → TiHI3*", "rev-vdW-DF2": [0.09, 0.4, 8.3, 9.0, 9.5], "r²SCAN+rVV10": [0.09, 0.42, 8.0, 8.8, 9.3], "optB88-vdW": [0.05, 0.36, 8.6, 9.3, 9.8], "RPBE": [0.04, 0.29, 9.4, 10.0, 10.3], "bonds_at_the_saddle": "Ti–H 2.97 Å", "log10_prefactor": 12.5}]}, {"dose": "AlH3(N(CH3)3)", "sum": "7 AlH3(N(CH3)3)(g) + TiHI3* + AlI* → Al3Ti(s) + 4 AlH2I(g) + AlH* + 7 N(CH3)3(g) + 13/2 H2(g)", "steps": [{"step": "AlH3(N(CH3)3)(g) → AlH3(N(CH3)3)*", "times": "7", "rev-vdW-DF2": [-1.9, 0.0, 4.9, 4.9, 4.9], "r²SCAN+rVV10": [-2.16, 0.0, 4.9, 4.9, 4.9], "optB88-vdW": [-1.82, 0.0, 4.9, 4.9, 4.9], "RPBE": [-1.03, 0.0, 4.9, 4.9, 4.9]}, {"step": "AlH3(N(CH3)3)* → AlH2(N(CH3)3)* + H*", "times": "7", "rev-vdW-DF2": [-0.25, 0.22, 11.3, 11.6, 11.8], "r²SCAN+rVV10": [-0.3, 0.23, 11.2, 11.5, 11.8], "optB88-vdW": [-0.24, 0.28, 10.7, 11.1, 11.4], "RPBE": [-0.29, 0.3, 10.4, 10.9, 11.3], "bonds_at_the_saddle": "Al–H 2.28 Å", "log10_prefactor": 13.5}, {"step": "AlH2(N(CH3)3)* → AlH2* + N(CH3)3*", "times": "7", "rev-vdW-DF2": [0.06, 0.57, 7.6, 8.6, 9.4], "r²SCAN+rVV10": [0.14, 0.71, 6.1, 7.4, 8.3], "optB88-vdW": [0.05, 0.54, 7.9, 8.9, 9.6], "RPBE": [0.09, 0.47, 8.6, 9.5, 10.1], "bonds_at_the_saddle": "Al–N 3.04 Å", "log10_prefactor": 13.6}, {"step": "N(CH3)3* → N(CH3)3(g)", "times": "7", "rev-vdW-DF2": [1.06, 1.06, 6.4, 8.1, 9.3], "r²SCAN+rVV10": [1.15, 1.15, 5.4, 7.3, 8.6], "optB88-vdW": [1.12, 1.12, 5.8, 7.6, 8.9], "RPBE": [0.32, 0.32, 13.0, 13.1, 13.1], "log10_prefactor": 17.4}, {"step": "TiHI3* → TiI3* + H*", "rev-vdW-DF2": [-0.09, 0.3, 9.8, 10.3, 10.7], "r²SCAN+rVV10": [-0.09, 0.34, 9.4, 10.0, 10.5], "optB88-vdW": [-0.05, 0.32, 9.7, 10.2, 10.6], "RPBE": [-0.04, 0.25, 10.3, 10.8, 11.1], "bonds_at_the_saddle": "Ti–H 2.97 Å", "log10_prefactor": 13.0}, {"step": "TiI3* → TiI2* + I*", "rev-vdW-DF2": [0.22, 0.32, 8.8, 9.4, 9.8], "r²SCAN+rVV10": [0.24, 0.35, 8.5, 9.2, 9.6], "optB88-vdW": [0.19, 0.27, 9.4, 9.9, 10.2], "RPBE": [0.03, 0.13, 10.8, 11.1, 11.2], "bonds_at_the_saddle": "Ti–I 4.63 Å", "log10_prefactor": 12.2}, {"step": "AlH2* → AlH* + H*", "times": "7", "note": "Its lowest proposed path had no saddle. Any further barrier is the height of a pose on that path over the lowest one.", "rev-vdW-DF2": [-0.57, 0.02, 13.0, 13.1, 13.1], "r²SCAN+rVV10": [-0.61, 0.05, 13.0, 13.1, 13.1], "optB88-vdW": [-0.52, 0.06, 13.0, 13.1, 13.1], "RPBE": [-0.46, 0.12, 12.3, 12.6, 12.8], "log10_prefactor": 13.2}, {"step": "TiI2* → TiI* + I*", "rev-vdW-DF2": [0.63, 0.72, 4.9, 6.2, 7.1], "r²SCAN+rVV10": [0.74, 0.85, 3.5, 5.0, 6.1], "optB88-vdW": [0.62, 0.74, 4.6, 6.0, 6.9], "RPBE": [0.57, 0.86, 3.4, 5.0, 6.1], "bonds_at_the_saddle": "Ti–I 3.81 Å", "log10_prefactor": 12.5}, {"step": "AlH* → Al* + H*", "times": "2", "rev-vdW-DF2": [0.15, 0.98, 2.7, 4.5, 5.7], "r²SCAN+rVV10": [0.21, 1.08, 1.7, 3.6, 5.0], "optB88-vdW": [0.19, 1.01, 2.4, 4.2, 5.5], "RPBE": [0.26, 1.05, 2.0, 3.9, 5.2], "bonds_at_the_saddle": "Al–H 1.88 Å", "log10_prefactor": 13.1}, {"step": "AlI* → Al* + I*", "rev-vdW-DF2": [0.74, 0.77, 4.5, 5.9, 6.9], "r²SCAN+rVV10": [0.89, 0.95, 2.6, 4.3, 5.6], "optB88-vdW": [0.74, 0.77, 4.4, 5.9, 6.9], "RPBE": [0.85, 0.85, 3.9, 5.4, 6.5], "bonds_at_the_saddle": "Al–I 3.29 Å", "log10_prefactor": 12.7}, {"step": "TiI* → Ti* + I*", "rev-vdW-DF2": [0.83, 0.88, 2.8, 4.5, 5.6], "r²SCAN+rVV10": [0.94, 0.99, 1.7, 3.5, 4.8], "optB88-vdW": [0.84, 0.86, 3.0, 4.6, 5.7], "RPBE": [0.87, 0.87, 3.1, 4.7, 5.8], "bonds_at_the_saddle": "Ti–I 5.29 Å", "log10_prefactor": 12.2}, {"step": "AlH* + I* → AlHI*", "times": "4", "values": "as above"}, {"step": "AlHI* + H* → AlH2I*", "times": "4", "rev-vdW-DF2": [0.28, 0.42, 8.4, 9.1, 9.7], "r²SCAN+rVV10": [0.33, 0.47, 7.9, 8.7, 9.3], "optB88-vdW": [0.26, 0.42, 8.3, 9.1, 9.6], "RPBE": [0.3, 0.44, 8.2, 9.0, 9.5], "bonds_at_the_saddle": "Al–H 2.24 Å", "log10_prefactor": 12.8}, {"step": "AlH2I* → AlH2I(g)", "times": "4", "rev-vdW-DF2": [2.26, 2.26, -5.8, -1.8, 1.0], "r²SCAN+rVV10": [2.5, 2.5, -8.4, -3.9, -0.8], "optB88-vdW": [2.19, 2.19, -5.1, -1.2, 1.5], "RPBE": [1.65, 1.65, 0.6, 3.5, 5.5], "log10_prefactor": 18.1}, {"step": "2 H* → H2*", "times": "13/2", "rev-vdW-DF2": [1.09, 1.64, -3.6, -0.4, 1.8], "r²SCAN+rVV10": [1.23, 1.78, -5.1, -1.7, 0.7], "optB88-vdW": [1.04, 1.61, -3.3, -0.1, 2.0], "RPBE": [0.81, 1.47, -1.8, 1.0, 3.1], "bonds_at_the_saddle": "H–H 0.78 Å", "log10_prefactor": 14.0}, {"step": "H2* → H2(g)", "times": "13/2", "rev-vdW-DF2": [0.05, 0.05, 11.7, 11.6, 11.5], "r²SCAN+rVV10": [0.04, 0.04, 11.8, 11.7, 11.6], "optB88-vdW": [0.06, 0.06, 11.6, 11.5, 11.5], "RPBE": [0.0, 0.0, 12.2, 12.0, 11.9], "log10_prefactor": 12.0}, {"step": "Ti* → Ti(s)", "reaction_energy_eV": {"rev-vdW-DF2": -0.58, "r²SCAN+rVV10": -0.61, "optB88-vdW": -0.57, "RPBE": -0.46}}, {"step": "1/3 Ti(s) + Al* → 1/3 Al3Ti(s)", "times": "3", "reaction_energy_eV": {"rev-vdW-DF2": -0.77, "r²SCAN+rVV10": -0.89, "optB88-vdW": -0.74, "RPBE": -0.82}}]}]}, "competing_reactions": {"fastest_steps_of_each_reactant_and_ligand": {"TiI4*": [{"step": "TiI4* + AlH2* → AlH2I* + TiI3*", "note": "Its top isn't a converged saddle, but is held where a learned potential's was.", "rev-vdW-DF2": [-1.84, 0.0, 12.3, 12.3, 12.3], "r²SCAN+rVV10": [-2.02, 0.0, 12.4, 12.3, 12.3], "optB88-vdW": [-1.67, 0.0, 12.4, 12.3, 12.3], "RPBE": [-1.39, 0.06, 11.5, 11.6, 11.7], "log10_prefactor": 12.3}, {"step": "TiI4* + Al* → TiI3* + AlI*", "note": "Its top is the highest of several saddles.", "rev-vdW-DF2": [-2.21, 0.08, 11.1, 11.2, 11.3], "r²SCAN+rVV10": [-2.5, 0.06, 11.3, 11.4, 11.5], "optB88-vdW": [-2.07, 0.11, 10.7, 10.9, 11.1], "RPBE": [-1.93, 0.2, 9.8, 10.2, 10.5], "bonds_at_the_saddle": "Ti–I 2.68 Å, I–Al 4.38 Å", "log10_prefactor": 12.0}, {"step": "TiI4* + AlH3* → AlH3I* + TiI3*", "note": "Its top isn't a converged saddle, but is held where a learned potential's was. In DFT further bonds parted beyond its top.", "rev-vdW-DF2": [-1.95, 0.02, 11.1, 11.1, 11.2], "r²SCAN+rVV10": [-2.16, 0.0, 12.2, 12.1, 12.0], "optB88-vdW": [-1.83, 0.0, 11.3, 11.3, 11.3], "RPBE": [-1.6, 0.01, 11.1, 11.2, 11.2], "log10_prefactor": 11.3}, {"step": "TiI4* → TiI4(g)", "rev-vdW-DF2": [0.99, 0.99, 7.0, 8.6, 9.7], "r²SCAN+rVV10": [0.96, 0.96, 7.3, 8.9, 10.0], "optB88-vdW": [1.12, 1.12, 5.6, 7.5, 8.8], "RPBE": [0.17, 0.17, 13.0, 13.1, 13.1], "log10_prefactor": 17.3}], "AlH3(N(CH3)3)*": [{"step": "AlH3(N(CH3)3)* → AlH2(N(CH3)3)* + H*", "values": "as above"}, {"step": "AlH3(N(CH3)3)* → AlH3* + N(CH3)3*", "rev-vdW-DF2": [0.22, 1.01, 2.7, 4.5, 5.8], "r²SCAN+rVV10": [0.3, 1.14, 1.4, 3.4, 4.8], "optB88-vdW": [0.22, 0.97, 3.2, 4.9, 6.1], "RPBE": [0.23, 0.82, 4.8, 6.3, 7.2], "bonds_at_the_saddle": "Al–N 3.24 Å", "log10_prefactor": 13.4}, {"step": "AlH3(N(CH3)3)* → AlH3(N(CH3)3)(g)", "rev-vdW-DF2": [1.9, 1.9, -1.9, 1.5, 3.9], "r²SCAN+rVV10": [2.16, 2.16, -4.6, -0.8, 1.9], "optB88-vdW": [1.82, 1.82, -1.0, 2.2, 4.5], "RPBE": [1.03, 1.03, 7.4, 9.2, 10.4], "log10_prefactor": 18.2}], "N(CH3)3*": [{"step": "N(CH3)3* → N(CH3)3(g)", "values": "as above"}, {"step": "N(CH3)3* → CH3N(CH2)CH3* + H*", "rev-vdW-DF2": [0.03, 1.58, -2.2, 0.4, 2.3], "r²SCAN+rVV10": [0.04, 1.67, -3.2, -0.5, 1.5], "optB88-vdW": [0.02, 1.64, -2.9, -0.2, 1.7], "RPBE": [0.24, 1.82, -4.8, -1.7, 0.4], "bonds_at_the_saddle": "C–H 1.55 Å", "log10_prefactor": 14.2}]}, "the_precursor_alone": {"about": "One dose and purge of the precursor on the clean face at 400 °C, in rev-vdW-DF2's simulation.", "gases_given_off_less_taken_up_per_nm2": {"TiI4(g)": -9.5, "TiI3(g)": 9.4, "AlI3(g)": 0.77, "AlI(g)": 0.12}, "left_on_each_nm2": {"TiI2*": 2.1, "AlI*": 0.78, "TiI3*": 0.56, "AlI2*": 0.2, "Al*": 0.19, "I*": 0.11}, "one_of_its_routes": "1/6 TiAl(s) + TiI4(g) → 1/6 AlI3(g) + 7/6 TiI3(g)", "steps": [{"step": "TiI4(g) → TiI4*", "values": "as above"}, {"step": "TiI4* → TiI3* + I*", "values": "as above"}, {"step": "TiI3* → TiI3(g)", "times": "7/6", "rev-vdW-DF2": [3.09, 3.09, -14.1, -8.6, -4.7], "r²SCAN+rVV10": [3.0, 3.0, -13.2, -7.8, -4.0], "optB88-vdW": [3.04, 3.04, -13.5, -8.1, -4.3], "RPBE": [1.87, 1.87, -1.2, 2.1, 4.4], "log10_prefactor": 18.6}, {"step": "TiAl(s) → Ti(s) + Al*", "times": "1/6", "reaction_energy_eV": {"rev-vdW-DF2": 1.06, "r²SCAN+rVV10": 1.22, "optB88-vdW": 1.03, "RPBE": 1.1}}, {"step": "Ti(s) → Ti*", "times": "1/6", "reaction_energy_eV": {"rev-vdW-DF2": 0.58, "r²SCAN+rVV10": 0.61, "optB88-vdW": 0.57, "RPBE": 0.46}}, {"step": "Al* + I* → AlI*", "times": "1/6", "rev-vdW-DF2": [-0.74, 0.03, 12.0, 12.1, 12.1], "r²SCAN+rVV10": [-0.89, 0.06, 11.7, 11.8, 11.9], "optB88-vdW": [-0.74, 0.03, 12.0, 12.0, 12.1], "RPBE": [-0.85, 0.0, 12.5, 12.4, 12.4], "bonds_at_the_saddle": "Al–I 3.29 Å", "log10_prefactor": 12.3}, {"step": "AlI* + I* → AlI2*", "times": "1/6", "rev-vdW-DF2": [-0.17, 0.05, 11.7, 11.8, 11.9], "r²SCAN+rVV10": [-0.19, 0.06, 11.6, 11.7, 11.8], "optB88-vdW": [-0.16, 0.05, 11.7, 11.8, 11.8], "RPBE": [-0.13, 0.12, 11.0, 11.2, 11.4], "bonds_at_the_saddle": "Al–I 3.24 Å", "log10_prefactor": 12.2}, {"step": "AlI2* + I* → AlI3(g)", "times": "1/6", "note": "No minimum was found for AlI3*, whose pieces stand for it.", "rev-vdW-DF2": [2.36, 2.36, -7.3, -3.2, -0.3], "r²SCAN+rVV10": [2.47, 2.47, -8.5, -4.1, -1.1], "optB88-vdW": [2.33, 2.33, -7.1, -2.9, -0.1], "RPBE": [1.45, 1.45, 2.3, 4.8, 6.5], "log10_prefactor": 17.6}, {"step": "Ti* + I* → TiI*", "times": "1/6", "rev-vdW-DF2": [-0.83, 0.04, 11.7, 11.8, 11.8], "r²SCAN+rVV10": [-0.94, 0.05, 11.6, 11.7, 11.8], "optB88-vdW": [-0.84, 0.02, 12.0, 12.0, 12.0], "RPBE": [-0.87, 0.0, 12.3, 12.3, 12.3], "bonds_at_the_saddle": "Ti–I 5.29 Å", "log10_prefactor": 12.1}, {"step": "TiI* + I* → TiI2*", "times": "1/6", "rev-vdW-DF2": [-0.63, 0.09, 11.4, 11.6, 11.7], "r²SCAN+rVV10": [-0.74, 0.11, 11.2, 11.4, 11.6], "optB88-vdW": [-0.62, 0.12, 11.1, 11.3, 11.5], "RPBE": [-0.57, 0.29, 9.3, 9.8, 10.2], "bonds_at_the_saddle": "Ti–I 3.81 Å", "log10_prefactor": 12.4}, {"step": "TiI2* + I* → TiI3*", "times": "1/6", "rev-vdW-DF2": [-0.22, 0.1, 11.0, 11.2, 11.3], "r²SCAN+rVV10": [-0.24, 0.11, 10.9, 11.1, 11.3], "optB88-vdW": [-0.19, 0.07, 11.3, 11.5, 11.6], "RPBE": [-0.03, 0.1, 11.0, 11.2, 11.4], "bonds_at_the_saddle": "Ti–I 4.63 Å", "log10_prefactor": 12.1}]}, "by_thermodynamics": {"about": "Each reactant's most favourable overall reaction by itself or with the film, whatever its rate, among the calculated solids and this network's gases, by rev-vdW-DF2's free energy at 300 °C.", "TiI4": "none", "AlH3(N(CH3)3)": {"reaction": "23 TiAl(s) + AlH3(N(CH3)3)(g) → 12 TiAl2(s) + Ti2N(s) + 6 TiH2(s) + 3 TiC(s)", "electronic energy, and free energy at 200, 300 and 400 °C with each gas at 1 bar, in eV": {"rev-vdW-DF2": [-14.9, -13.68, -13.28, -12.91], "r²SCAN+rVV10": [-15.83, -14.61, -14.22, -13.84], "optB88-vdW": [-14.8, -13.59, -13.19, -12.82], "RPBE": [-11.06, -9.85, -9.45, -9.08]}, "agreement": "The functionals agree on the sign at 300 °C, where they differ by up to 4.77 eV, or 38% of its mean size."}}, "decomposition_in_the_gas": {"method": "Single points in Gaussian bases in our DFT code, on PBE0-D3(BJ) structures, for the single steps that a search with the learned potential OrbMol-v2 found likeliest. Saddles have transition-state theory's rates, and bonds that break without one a ceiling, from rejoining at every collision. The rates are for 10 Pa of the vapour in 100 Pa of N2, and are forward ones alone, so less is lost where the products rejoin. Surfaces, chains and routes of several steps aren't counted, and can be far faster. Against 5 measured rates of silanes' and aluminium alkyls' eliminations at high pressure, the rates were off by a mean factor of 18.1 in ωB97M-V, 19.8 in PBE0-D3(BJ) and 86.0 in r²SCAN-D4. As free-energy barriers, in ωB97M-V, 8 differences between them of over 0.2 eV (0.68 on average) were 29% off, and 100% had the right sign. So ωB97M-V missed our pass mark (tenfold, with differences under 50% off and 85% right in sign). No transition metal's rate was checked, nor the slowing at low pressure. These rates aren't in the simulation.", "TiI4": {"fastest_at_400_°C": "TiI4 → TiI3 + I", "doubts": ["Some of these results are doubtful; see the notes after them."], "log10 of a ceiling on the calculated channels' forward rate per second at 200, 300 and 400 °C": {"ωB97M-V": [-5.8, -2.7, -0.6], "PBE0-D3(BJ)": [-9.5, -5.7, -3.1], "r²SCAN-D4": [-12.3, -7.9, -4.9], "ωB97M(2)": [-12.8, -8.3, -5.2], "CCSD(T)": [-11.4, -7.2, -4.3]}, "notes_on_the_results": {"doubts": ["ωB97M-V's energy of TiI4 → TiI3 + I is 59 kJ/mol below CCSD(T)'s 280 (both electronic), so the main value is unsure."]}}, "AlH3(N(CH3)3)": {"fastest_at_400_°C": "AlH3(N(CH3)3) → AlH3 + N(CH3)3", "log10 of a ceiling on the calculated channels' forward rate per second at 200, 300 and 400 °C": {"ωB97M-V": [2.3, 4.2, 5.3], "PBE0-D3(BJ)": [2.3, 4.2, 5.3], "r²SCAN-D4": [2.0, 4.1, 5.2], "ωB97M(2)": [2.2, 4.2, 5.3], "CCSD(T)": [2.1, 4.1, 5.3]}}}}, "simulated_growth": {"about": "Simulated every 25 °C. Growth is the metal's atoms a nm² in the last cycle, and counts from 0.15. It's unlimited, as in chemical vapour deposition, if it's over 30 or if a dose of the precursor by itself still deposits over a quarter as much after 200 to 1,900 s of it, on the shared steps, which lack any traps or routes that this cycle's add. That deposit may then still be changing, by tenfold or more. What one reactant deposits otherwise is named at about that share, and etching is a net loss of the metal. Such rates assume an endless supply of gas. Self-limited growth needn't be saturated, since the cycle may clear the residues that stop a reactant by itself. A window is where growth is self-limited, the metal's share of the deposit is within 9 at.% of the film's, the precursor doesn't go on depositing with its residues, and no foreign solid is named. One is named only if it's favoured at the end of every dose (in unlimited growth, of the precursor's), among the elements and the incomplete set of compounds, nearly all binary, that were calculated. The face also has to hold over one atom a nm² of each of its foreign elements, even if only in whole ligands, so a solid may be favoured within a window too. Of several, the one that gains most for each of its atoms is named, though another may be more stable. All four functionals put every checked deposition from a halide, a carbonyl or RuO4 too far uphill, by about half of its enthalpy's mean size, so a lack of growth, or etching, may be false even where they agree.", "doubt": "No calculated solid limits how fast AlH3 and AlH2I can leave, so that volatility is assumed. TiI3 (which is assumed to be as volatile as TiBr3) leaves as fast as its vapour pressure in the model allows at 175 to 225 °C in r²SCAN+rVV10; 200 to 225 °C in optB88-vdW. That rate is an upper bound, and the pressure can be several powers of ten off, so any etching, onset or end of growth there is unsure. In rev-vdW-DF2 at 250 to 400 °C a dose converts or removes nearly all of the main solid in the one layer within reach, so with a deeper reach it might go on.", "rev-vdW-DF2": {"outcomes": {"50 °C": "no growth of TiAl, with solid TiH2 favoured", "75 °C": "no growth of TiAl; the co-reactant by itself, from the clean face, goes on depositing its own metal", "100 to 125 °C": "the cycles deposit an excess of the co-reactant's metal; the co-reactant by itself, from the clean face, goes on depositing its own metal", "150 to 225 °C": "the cycles deposit an excess of the co-reactant's metal, off the film's composition; the co-reactant by itself, from the clean face, goes on depositing its own metal", "250 to 500 °C": "the cycles deposit an excess of the co-reactant's metal, off the film's composition; a dose converts or removes nearly all of the main solid within reach, so the amounts may depend on that assumed depth; the co-reactant by itself, from the clean face, goes on depositing its own metal", "525 to 550 °C": "the cycles deposit an excess of the co-reactant's metal; the co-reactant by itself, from the clean face, goes on depositing its own metal", "575 to 600 °C": "the cycles deposit an excess of the co-reactant's metal; a dose converts or removes nearly all of the main solid within reach, so the amounts may depend on that assumed depth; the co-reactant by itself, from the clean face, goes on depositing its own metal", "625 °C": "the cycles deposit an excess of the co-reactant's metal; the co-reactant by itself, from the clean face, goes on depositing its own metal", "650 °C": "the cycles deposit an excess of the co-reactant's metal; a dose converts or removes nearly all of the main solid within reach, so the amounts may depend on that assumed depth; the co-reactant by itself, from the clean face, goes on depositing its own metal"}, "°C": [100, 150, 200, 250, 300, 350, 400], "Ti in a cycle": [0.015, 0.41, 2.2, 6.6, 12, 15, 14], "Al in a cycle": [6.0, 150, 2400, 21000, 130000, 550000, 1800000], "Ti from the precursor alone": [0, 0, -0.049, -0.032, "etches all within reach", "etches all within reach", "etches all within reach"], "atoms from AlH3(N(CH3)3) alone, in one dose after a long exposure of the clean face": [7.8, 200, 2400, 21000, 130000, 550000, 1800000], "still_changing_in_the_last_cycle": "50 °C", "at_75_°C_where_the_cycles_give_no_growth": {"left_on_each_nm2": {"Al*": 18, "H*": 16, "AlH3I*": 3.8, "TiHI3*": 1.9}, "most_limiting_step": "AlH2I* → AlH2I(g), in the dose and purge of AlH3(N(CH3)3). Its barrier on the bare face is 2.26 eV. Made ten times faster both ways, it raises the growth a few cycles later from 0.0039 to 0.0075, the most of 14 tried that pile up no residue. Over the last 20 of 200 more cycles the mean growth is 0.0097 with that haste, and 0.004 without."}}, "r²SCAN+rVV10": {"°C": [100, 150, 200, 250, 300, 350, 400], "Ti in a cycle": [0, 0.022, 10], "Al in a cycle": [0.32, 390, 4400, 31000, 150000, 570000], "Ti from the precursor alone": [0, 0, -0.082, "etches all within reach", "etches all within reach", "etches all within reach", "etches all within reach"], "atoms from AlH3(N(CH3)3) alone, in one dose after a long exposure of the clean face": [0.56, 32, 550, 4500, 31000, 150000, 570000], "still_changing_in_the_last_cycle": "50 °C", "at_100_°C_where_the_cycles_give_no_growth": {"left_on_each_nm2": {"Al*": 18, "H*": 17, "AlH3I*": 3.7, "TiHI3*": 1.6}, "most_limiting_step": "None was found within a few cycles, but making AlH2I* → AlH2I(g) ten times faster both ways helps later. Over the last 20 of 200 more cycles the mean growth is 0.0052 with that haste, and 0.00092 without. No other step was followed so long."}}, "optB88-vdW": {"outcomes": {"50 °C": "no growth of TiAl, with solid TiH2 favoured", "75 °C": "no growth of TiAl, with solid AlH3 (which is unstable to its elements at 300 °C, and so stands for an impure film) favoured; the co-reactant by itself, from the clean face, goes on depositing its own metal", "100 °C": "the cycles deposit an excess of the co-reactant's metal; the co-reactant by itself, from the clean face, goes on depositing its own metal", "125 °C": "growth, off the film's composition; the co-reactant by itself, from the clean face, goes on depositing its own metal", "150 to 225 °C": "the cycles deposit an excess of the co-reactant's metal, off the film's composition; the co-reactant by itself, from the clean face, goes on depositing its own metal", "250 to 450 °C": "the cycles deposit an excess of the co-reactant's metal, off the film's composition; a dose converts or removes nearly all of the main solid within reach, so the amounts may depend on that assumed depth; the co-reactant by itself, from the clean face, goes on depositing its own metal", "475 to 500 °C": "the cycles deposit an excess of the co-reactant's metal; the co-reactant by itself, from the clean face, goes on depositing its own metal", "525 °C": "the cycles deposit an excess of the co-reactant's metal; a dose converts or removes nearly all of the main solid within reach, so the amounts may depend on that assumed depth; the co-reactant by itself, from the clean face, goes on depositing its own metal", "550 °C": "the cycles deposit an excess of the co-reactant's metal; the co-reactant by itself, from the clean face, goes on depositing its own metal", "575 °C": "the cycles deposit an excess of the co-reactant's metal; a dose converts or removes nearly all of the main solid within reach, so the amounts may depend on that assumed depth; the co-reactant by itself, from the clean face, goes on depositing its own metal", "600 to 625 °C": "the cycles deposit an excess of the co-reactant's metal; the co-reactant by itself, from the clean face, goes on depositing its own metal", "650 °C": "the cycles deposit an excess of the co-reactant's metal; a dose converts or removes nearly all of the main solid within reach, so the amounts may depend on that assumed depth; the co-reactant by itself, from the clean face, goes on depositing its own metal"}, "°C": [100, 150, 200, 250, 300, 350, 400], "Ti in a cycle": [0.046, 0.67, 3.0, 8.9, 14, 14, 11], "Al in a cycle": [2.2, 60, 920, 9000, 60000, 290000, 960000], "Ti from the precursor alone": [0, 0, -0.041, "etches all within reach", "etches all within reach", "etches all within reach", "etches all within reach"], "atoms from AlH3(N(CH3)3) alone, in one dose after a long exposure of the clean face": [2.6, 62, 920, 9000, 60000, 290000, 960000], "at_75_°C_where_the_cycles_give_no_growth": {"left_on_each_nm2": {"Al*": 18, "H*": 16, "AlH3I*": 3.4, "TiHI3*": 1.8}, "most_limiting_step": "AlH2I* → AlH2I(g), in the dose and purge of AlH3(N(CH3)3). Its barrier on the bare face is 2.19 eV. Made ten times faster both ways, it raises the growth a few cycles later from 0.0092 to 0.023, the most of 16 tried that pile up no residue. Over the last 20 of 200 more cycles the mean growth is 0.03 with that haste, and 0.0093 without."}}, "RPBE": {"outcomes": {"50 °C": "no growth of TiAl, with solid TiH2 favoured", "75 °C": "no growth of TiAl", "100 to 300 °C": "the cycles deposit an excess of the co-reactant's metal; the co-reactant by itself, from the clean face, goes on depositing its own metal", "325 to 650 °C": "the cycles deposit an excess of the co-reactant's metal, off the film's composition; the co-reactant by itself, from the clean face, goes on depositing its own metal"}, "°C": [100, 150, 200, 250, 300, 350, 400], "Ti in a cycle": [0.026, 0.051, 0.074, 0.1, 0.13, 0.17, 0.22], "Al in a cycle": [1.3, 37, 410, 3100, 15000, 52000, 140000], "Ti from the precursor alone": [0, 0, 0, 0, -0.019, -0.028, -0.049], "atoms from AlH3(N(CH3)3) alone, in one dose after a long exposure of the clean face": [1.1, 37, 410, 3100, 15000, 52000, 140000], "at_75_°C_where_the_cycles_give_no_growth": {"left_on_each_nm2": {"Al*": 18, "H*": 11, "AlH*": 6.3, "TiI2*": 0.89}, "most_limiting_step": "TiI* → Ti* + I*, in the dose and purge of AlH3(N(CH3)3). Its barrier on the bare face is 0.87 eV. Made ten times faster both ways, it raises the growth a few cycles later from 0.0044 to 0.016, the most of 11 tried that pile up no residue. Over the last 20 of 200 more cycles the mean growth is 0.011 with that haste, and 0.0047 without. It makes a bare adatom, which real growth may not need."}}, "rev-vdW-DF2, if every adsorbate crowds every other": {"50 °C": "no growth of TiAl, with solid TiH2 favoured", "75 °C": "no growth of TiAl, with solid TiH2 favoured; the co-reactant by itself, from the clean face, goes on depositing its own metal", "100 to 200 °C": "the cycles deposit an excess of the co-reactant's metal; the co-reactant by itself, from the clean face, goes on depositing its own metal", "225 to 650 °C": "the cycles deposit an excess of the co-reactant's metal, off the film's composition; the co-reactant by itself, from the clean face, goes on depositing its own metal"}, "rev-vdW-DF2, if a metal atom can join or leave the film with one halogen, as at a kink": {"50 °C": "no growth of TiAl, with solid TiH2 favoured", "75 °C": "no growth of TiAl; the co-reactant by itself, from the clean face, goes on depositing its own metal", "100 °C": "the cycles deposit an excess of the co-reactant's metal; the co-reactant by itself, from the clean face, goes on depositing its own metal", "125 °C": "growth, off the film's composition; the co-reactant by itself, from the clean face, goes on depositing its own metal", "150 to 500 °C": "the cycles deposit an excess of the co-reactant's metal, off the film's composition; a dose converts or removes nearly all of the main solid within reach, so the amounts may depend on that assumed depth; the co-reactant by itself, from the clean face, goes on depositing its own metal", "525 to 550 °C": "the cycles deposit an excess of the co-reactant's metal; the co-reactant by itself, from the clean face, goes on depositing its own metal", "575 °C": "the cycles deposit an excess of the co-reactant's metal; a dose converts or removes nearly all of the main solid within reach, so the amounts may depend on that assumed depth; the co-reactant by itself, from the clean face, goes on depositing its own metal", "600 to 625 °C": "the cycles deposit an excess of the co-reactant's metal; the co-reactant by itself, from the clean face, goes on depositing its own metal", "650 °C": "the cycles deposit an excess of the co-reactant's metal; a dose converts or removes nearly all of the main solid within reach, so the amounts may depend on that assumed depth; the co-reactant by itself, from the clean face, goes on depositing its own metal"}}, "one_simulated_cycle": {"about": "Cycle 9 of rev-vdW-DF2's simulation at 150 °C, on each nm². Only the largest amounts are given.", "doses": [{"dose": "TiI4", "gases_given_off_less_taken_up": {"H2(g)": 1.5, "TiI4(g)": -0.41}, "left_after_its_purge": {"Al*": 18, "H*": 8.0, "AlI*": 3.2, "AlH*": 3.1, "TiHI3*": 1.7, "TiI2*": 0.81}, "change_in_solids": {"Al(s)": -0.64, "Al3Ti(s)": 0.21}}, {"dose": "AlH3(N(CH3)3)", "gases_given_off_less_taken_up": {"H2(g)": 230, "N(CH3)3(g)": 200, "AlH3(N(CH3)3)(g)": -200, "AlH3(g)": 44, "AlH2I(g)": 1.6, "AlHI2(g)": 0.0095}, "left_after_its_purge": {"Al*": 18, "H*": 8.7, "AlH*": 4.8, "TiHI3*": 2.2, "AlI*": 1.5, "TiI2*": 0.094}, "change_in_solids": {"Al(s)": 150, "Al3Ti(s)": 0.2}}]}, "simulated_window_up_to_400_°C": {"rev-vdW-DF2": "none", "r²SCAN+rVV10": "none", "optB88-vdW": "none", "RPBE": "none", "agreement": "No functional has one.", "rev-vdW-DF2, if every adsorbate crowds every other": "none", "rev-vdW-DF2, if the steps whose tops weren't found have no barrier": "none", "rev-vdW-DF2, if a metal atom can join or leave the film with one halogen, as at a kink": "none"}}